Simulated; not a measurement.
{"formula": "Zn2Te3O8", "space_group": "C2/c", "property": "relaxed structure and ground state", "method": {"name": "revPBE", "program": "dft", "in_general": "The crystal is relaxed with density functional theory in a plane-wave PAW code, using revPBE, a GGA functional, with spin. DFT starts from a learned potential's guess (PET-MAD or PET-OMat) where that lies near the starting structure, and from the starting structure too where the guess goes far. A few collinear magnetic orders are tried wherever a moment survives, and the relaxation keeps the starting symmetry unless such an order lowers it. All this is at 0 K, for perfectly ordered crystals, without zero-point energy, spin–orbit coupling, a Hubbard U or long-range dispersion forces."}, "structure": {"cell": {"a": 14.469, "b": 5.208, "c": 12.804, "beta": 100.85}, "sites": [["Zn", "8f", 0.2104, 0.2668, 0.3287], ["Te", "4e", 0, 0.9872, 0.25], ["Te", "8f", 0.1493, 0.2449, 0.0629], ["O", "8f", 0.0787, 0.2081, 0.3451], ["O", "8f", 0.101, 0.0092, 0.6478], ["O", "8f", 0.2112, 0.4445, 0.1826], ["O", "8f", 0.2483, 0.5213, 0.4475]], "relaxed_in": "revPBE", "starting_structure": "a measured one from the Crystallography Open Database", "before_relaxation": {"space_group": "C2/c", "cell": {"a": 12.71, "b": 5.21, "c": 11.82, "beta": 100}, "sites": [["Zn", "8f", 0.228, 0.2112, 0.3455], ["Te", "4e", 0, 0.8615, 0.25], ["Te", "8f", 0.1368, 0.196, 0.0544], ["O", "8f", 0.0788, 0.072, 0.356], ["O", "8f", 0.112, 0.12, 0.638], ["O", "8f", 0.197, 0.376, 0.1883], ["O", "8f", 0.239, 0.5, 0.465]]}}, "values": {"volume_Å3_per_atom": 18.22, "density_g_per_cm3": 4.5, "formation_energy_eV_per_atom": -1.024, "band_gap_eV": 3.42, "least_direct_gap_eV": 3.43, "magnetic_order": "none"}, "measured": ["Measured at an unlisted temperature: a = 12.710 Å, b = 5.210 Å, c = 11.820 Å and β = 100.00° (Naturwissenschaften 53, 273, 1966; COD 1528555). The relaxed volume is 22.9% larger. In the measured cell, the relaxed fractional coordinates put every atom within 0.73 Å of its measured place."], "notes_on_the_results": {"notes": ["Relaxed Zn₂Te₃O₈: space group C2/c, 26 atoms in the primitive cell, 18.22 Å³ per atom, 4.50 g/cm³", "Neighbours: Zn has 4 O at 1.98 to 2.09 Å [ZnO₄ tetrahedron, angles 99 to 121°]. Te1 has 4 O (2 at 1.89 and 2 at 2.14 Å, the nearest two 105° apart). Te2 has 3 O (1 at 1.91, 1 at 1.92 and 1 at 1.93 Å) [TeO₃ trigonal pyramid]. O1 and O4 have 1 Te at 1.89 to 1.91 Å and 1 Zn at 1.98 to 2.01 Å (Te–O–Zn 117 to 120°). O2 has 2 Te at 1.92 and 2.14 Å (136° apart). O3 has 1 Te at 1.93 Å and 2 Zn at 2.05 and 2.09 Å. The shortest Zn–Zn distance is 3.61 Å.", "The strongest bonds, judged by their lengths, form layers, and the shortest contact between those is Te–O at 2.55 Å.", "DFT ends in this structure from a learned potential's guess, which lay near the starting structure.", "Formation energy: −1.024 eV per atom, from hcp Zn (space group P6_3/mmc), trigonal Te (space group P3_121) and O₂ molecules.", "Magnetism: no moments survive from a start with parallel spins.", "Band gap (revPBE): 3.42 eV, indirect, from a point near k = (0, 0.44, 0) to the zone-boundary point k = (0.5, 0.5, −0.5). The least direct gap is 3.43 eV, at the zone-boundary point k = (0.5, 0.5, −0.5). Here k is in the reciprocal axes of the conventional cell."]}, "run_times": {"this_calculation": ["revPBE single point (26 atoms, 24 k-points, spin-polarised): 36 s on 4 vCPUs (Intel Xeon).", "revPBE relaxation, 3 runs (26 atoms): from 8 s (24 k-points, 7 steps) to 39 s (24 k-points, 12 steps) on 16 vCPUs, summing to 56 s.", "revPBE single point with band energies, 2 runs (26 atoms, 24 k-points): 31 s (bands at 52 k-points) and 31 s (bands at 44 k-points) on 16 vCPUs.", "revPBE single point with band energies (26 atoms, 24 k-points, bands at 14 k-points): 22 s on 4 vCPUs (Intel Xeon).", "Together these used 35 vCPU-minutes."]}}